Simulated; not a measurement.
{"formula": "LaAuZn2Ge", "space_group": "Imm2", "property": "electric field gradients and quadrupole couplings", "method": {"name": "r²SCAN", "program": "dft", "known_error": "These runs use's own PAW data, which differ from the ground state's."}, "notes": ["The gradients are for atoms at rest. Vzz is the tensor's principal value of largest size. A coupling is the size of eQVzz/h, for the isotope's tabulated quadrupole moment Q (Stone, IAEA, INDC(NDS)-0833, 2021). A site's number counts its element's sites in the structure's order.", "Spin–orbit coupling is left out, which can move the gradients at and beside Au. In our tests it moved some heavy elements' by next to nothing, and Bi's in Bi₂Se₃ by over half."], "caution": "Some of these results are doubtful; see the notes after them.", "structure": {"cell": {"a": 4.293, "b": 4.339, "c": 10.705}, "sites": [["La", "2a", 0, 0, 0], ["Au", "2b", 0, 0.5, 0.2499], ["Zn", "2a", 0, 0, 0.6187], ["Zn", "2b", 0, 0.5, 0.7476], ["Ge", "2a", 0, 0, 0.3882]], "relaxed_in": "r²SCAN", "starting_structure": "a calculated one from the Alexandria database"}, "values": {"sites": {"La": {"Vzz_1e21_V_per_m2": 4.46, "asymmetry": 0.1, "isotope": "139La", "quadrupole_coupling_size_MHz": 22.2, "highest_NQR_line_MHz": 4.75}, "Au": {"Vzz_1e21_V_per_m2": 11.9, "asymmetry": 0.99, "isotope": "197Au", "quadrupole_coupling_size_MHz": 158, "highest_NQR_line_MHz": 90.7}, "Zn1": {"Vzz_1e21_V_per_m2": 1.46, "asymmetry": 0.53, "isotope": "67Zn", "quadrupole_coupling_size_MHz": 4.3, "highest_NQR_line_MHz": 1.23}, "Zn2": {"Vzz_1e21_V_per_m2": -2.89, "asymmetry": 0.28, "isotope": "67Zn", "quadrupole_coupling_size_MHz": 8.52, "highest_NQR_line_MHz": 2.52}, "Ge": {"Vzz_1e21_V_per_m2": 4.25, "asymmetry": 0.44, "isotope": "73Ge", "quadrupole_coupling_size_MHz": 20.1, "highest_NQR_line_MHz": 3.3}}}, "ground_state": {"method": "r²SCAN", "program": "dft", "energy_above_hull_meV_per_atom": 39, "magnetic_order": "none"}, "notes_on_the_results": {"notes": ["By Löwdin's projections in the DFT code, Au's d orbitals hold 9.66 electrons, and dxy + dx²−y² − (dxz + dyz)/2 − dz² is −0.05, with z along the axis of Vzz. These counts move charge from anions to cations, so they compare only between sites with like neighbours, and to about 0.03 electron. A positive imbalance makes Vzz more positive, but uneven p orbitals, which aren't counted, often outweigh it.", "The gradient at Au is less sure than the known error says. Those of linear gold(I) were 11 to 38% too small, and those of square-planar gold(III) up to 1.9 mm/s off, most of all where the measured one is near zero.", "At La, Zn1, Zn2 and Ge, a coarser mesh of k-points may change the gradient by up to a quarter, or by 0.04 × 10²¹ V/m² where it is small.", "Where the asymmetry is near 1, Vzz's sign and axis say little.", "The remaining notes are on the crystal's structure and ground state.", "The crystal lies 39 meV per atom above another structure of this formula, one built by analogy with a form of BaAuZn₂Ge, in space group I4mm."]}, "run_times": {"this_property": ["r²SCAN single point with electric field gradients (5 atoms, 4,000 k-points): 33 s on 4 vCPUs (AMD EPYC).", "r²SCAN single point with electric field gradients on a coarser k-mesh as a check (5 atoms, 1,944 k-points): 49 s on 4 vCPUs (Intel Xeon).", "r²SCAN single point (5 atoms, 864 k-points): 53 s on 4 vCPUs (Intel Xeon).", "Together these used 9.0 vCPU-minutes."]}}